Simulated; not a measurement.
{"formula": "CePN3", "space_group": "Cmcm", "property": "electric field gradients and quadrupole couplings", "method": {"name": "r²SCAN", "program": "dft", "known_error": "In our tests on 74 crystals, 83 quadrupole couplings of various elements lay typically 10% from the measured ones, and within 25% four times in five, though small ones can be far off."}, "notes": ["The gradients are for atoms at rest. Vzz is the tensor's principal value of largest size. A coupling is the size of eQVzz/h, for the isotope's tabulated quadrupole moment Q (Stone, IAEA, INDC(NDS)-0833, 2021). A site's number counts its element's sites in the structure's order.", "Spin–orbit coupling is left out, which can move the gradients at and beside Ce. In our tests it moved some heavy elements' by next to nothing, and Bi's in Bi₂Se₃ by over half.", "The remaining notes are on the crystal's structure and ground state.", "The gap in r²SCAN is typically 20 to 30% too narrow, by our tests."], "caution": "Some of these results are doubtful; see the notes after them.", "structure": {"cell": {"a": 11.948, "b": 6.876, "c": 9.627}, "sites": [["Ce", "4a", 0, 0, 0], ["Ce", "8e", 0.3278, 0, 0], ["P", "4c", 0, 0.4132, 0.25], ["P", "8g", 0.1251, 0.79, 0.25], ["N", "4c", 0, 0.8914, 0.25], ["N", "8f", 0, 0.3076, 0.1006], ["N", "8g", 0.1135, 0.5509, 0.25], ["N", "16h", 0.1784, 0.156, 0.6024]], "relaxed_in": "r²SCAN", "starting_structure": "a guess, made by putting other elements into another crystal's structure, and relaxing or resizing it with learned potentials"}, "values": {"sites": {"Ce1": {"Vzz_1e21_V_per_m2": -11.8, "asymmetry": 0.21}, "Ce2": {"Vzz_1e21_V_per_m2": 3.71, "asymmetry": 0.46}, "P1": {"Vzz_1e21_V_per_m2": -4.81, "asymmetry": 0.73}, "P2": {"Vzz_1e21_V_per_m2": -4.78, "asymmetry": 0.81}, "N1": {"Vzz_1e21_V_per_m2": 3.74, "asymmetry": 0.03, "Vzz_axis": "along a", "isotope": "14N", "quadrupole_coupling_size_MHz": 1.85, "highest_NQR_line_MHz": 1.4}, "N2": {"Vzz_1e21_V_per_m2": 1.98, "asymmetry": 0.15, "Vzz_axis": "along c", "isotope": "14N", "quadrupole_coupling_size_MHz": 0.978, "highest_NQR_line_MHz": 0.77}, "N3": {"Vzz_1e21_V_per_m2": 3.79, "asymmetry": 0.11, "Vzz_axis": "at 24° to its shortest bond (to P)", "isotope": "14N", "quadrupole_coupling_size_MHz": 1.87, "highest_NQR_line_MHz": 1.45}, "N4": {"Vzz_1e21_V_per_m2": 1.57, "asymmetry": 0.32, "Vzz_axis": "at 22° to its shortest bond (to P)", "isotope": "14N", "quadrupole_coupling_size_MHz": 0.776, "highest_NQR_line_MHz": 0.645}}}, "ground_state": {"method": "r²SCAN", "program": "dft", "energy_above_hull_meV_per_atom": 0, "magnetic_order": "none"}, "notes_on_the_results": {"notes": ["By Löwdin's projections, N1's p orbital along the axis of Vzz holds 1.34 electrons, and the two across it 1.54 each on average; N2's p orbital along the axis of Vzz holds 1.37 electrons, and the two across it 1.45 each on average; N3's p orbital along the axis of Vzz holds 1.34 electrons, and the two across it 1.54 each on average. These counts move charge from anions to cations, so they compare only between sites with like neighbours, and to about 0.03 electron. In our tests such counts followed large changes of a gradient, but not always those of about 10%.", "Where the asymmetry is near 1, Vzz's sign and axis say little."]}, "run_times": {"this_property": ["r²SCAN single point with electric field gradients (30 atoms, 96 k-points): 56 s on 16 vCPUs (Intel Xeon).", "r²SCAN single point (30 atoms, 96 k-points): 41 s on 16 vCPUs (Intel Xeon).", "Together these used 26 vCPU-minutes."]}}